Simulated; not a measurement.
{"formula": "RbMnBr4", "space_group": "C2/c", "property": "refractive index and optical absorption", "method": {"name": "r²SCAN+U+rVV10 by independent particles, moved to HSE06's gap, without excitons, local fields, phonons or spin–orbit coupling", "program": "dft", "known_error": "We have no test on magnets, and in our tests on 54 other crystals with direct gaps over 1.2 eV, it missed the refractive index measured below the gap by 3% on average."}, "notes": ["HSE06 can hold up moments and open a false gap in a compound that is really a metal, as many with one d electron or a mixed valence are.", "The onsets share the error of HSE06's gap. We have no test on such magnets, and in our tests on 44 magnetic insulators of 3d metals HSE06 missed the measured gap by 0.7 eV on average.", "Coordinates of k are in the reciprocal axes of the conventional cell.", "The remaining notes are on the crystal's structure and ground state.", "In our tests on five chlorides and bromides, the gap in r²SCAN with a U was up to 1.5 eV too narrow.", "r²SCAN+U+rVV10 can choose the wrong magnetic order, or give one to a crystal that really has none."], "caution": "Some of these results are doubtful; see the notes after them.", "structure": {"cell": {"a": 15.506, "b": 6.658, "c": 7.287, "beta": 108.21}, "sites": [["Rb", "4e", 0, 0.1514, 0.25], ["Mn", "4c", 0.25, 0.25, 0], ["Br", "8f", 0.0976, 0.3822, 0.9463], ["Br", "8f", 0.1922, -0.0809, 0.1717]], "relaxed_in": "r²SCAN+U+rVV10 (U = 1.7 eV on Mn)", "starting_structure": "a calculated one from the Alexandria database"}, "values": {"refractive_index_at_long_wavelengths": 2.54, "electronic_permittivity": 6.47, "refractive_index_at_589_nm": 1.82, "refractive_index_at_589_nm_by_polarisation": {"at 31° from a": 1.86, "along b": 1.76, "at 12° from c": 1.94}, "birefringence_at_long_wavelengths": 0.407, "birefringence_at_589_nm": 0.182, "abbe_number": null, "onset_of_direct_absorption_at_1_per_μm_eV": 1.04, "onset_above_band_gap_eV": 0.3, "onset_of_direct_absorption_at_10_per_μm_eV": 1.09, "direct_absorption_at_589_nm_per_μm": 20, "efficiency_of_an_ideal_solar_cell_0.5_μm_thick_by_direct_absorption_percent": 19.1}, "ground_state": {"method": "r²SCAN+U+rVV10", "program": "dft", "energy_above_hull_meV_per_atom": 75, "magnetic_order": "ferromagnetic"}, "notes_on_the_results": {"notes": ["Every transition is moved up by 0.65 eV, which makes the least direct gap 1.04 eV, as in HSE06. The band gap in HSE06 is 0.73 eV, and without phonons nothing is absorbed between the two.", "The transition across r²SCAN+U+rVV10's least direct gap, at a point near k = (0.26, 0.23, 0.1), is weak: its Kane energy 2|p|²/m is 0.13 eV, as a mean over polarisations. No transition at that point up to 3.0 eV higher has a mean Kane energy of 1 eV. But absorption is strong just above that gap, so the transition across the least direct gap doesn't describe the edge.", "The polarisations' onsets lie close together: their spread, from where one reaches 1 per μm to where all do, is 0.02 eV.", "Up to 8 eV, the mean ε₂, smoothed by 0.1 eV, has peaks of 5.7 at 1.5 eV and 2.1 at 4.9 eV.", "Light of 589 nm lies above the direct gap, so the index there is the real part of a complex one, which we haven't tested and which can change fast with the wavelength. The mean index doesn't rise from 656 nm to 486, where it is 2.12 and 1.69, so it has no Abbe number.", "Sunlight (AM1.5G) offers 58.7 mA/cm² above the band gap of 0.73 eV, of which a film 500 nm thick on a mirror, with no reflection at its front, absorbs 46.3 by direct transitions. With only the radiative loss of a perfect absorber with that gap, a film's efficiency would be 19.1%. That is as uncertain as the absorption near the edge.", "The shift exceeds the gap that it corrects, so the strength of the absorption near the edge is uncertain. Where that absorption is strong, the index is uncertain too, even at long wavelengths. In a magnet one shift for all transitions is crude, and those within an ion's own shell, which colour many such crystals, are missing.", "The remaining notes are on the crystal's structure and ground state.", "The crystal's relaxation moved far from the starting structure.", "The gap depends on the magnetic order: on the k-points of the final runs in r²SCAN+U+rVV10, an order with opposed spins at +7.0 meV per Mn has a gap of about 0.4 eV, where the given order has none."]}, "run_times": {"this_property": ["HSE06 single point with band energies, 2 runs (12 atoms, 30 k-points, bands at 8 k-points, spin-polarised): 51 to 77 s each on 16 vCPUs (Intel Xeon).", "PBEsol+U single point, 2 runs (12 atoms, 9 k-points, spin-polarised): 10 s each on 4 vCPUs (Intel Xeon).", "PBEsol+U search for the lowest filling of the orbitals (12 atoms, 9 k-points, spin-polarised, light settings): 10 s on 4 vCPUs (Intel Xeon).", "r²SCAN+U+rVV10 single point with independent-particle optics (12 atoms, 384 k-points, 129 bands, k·p interpolation between the k-points, spin-polarised): 2.1 min on 16 vCPUs (Intel Xeon).", "r²SCAN+U+rVV10 single point with independent-particle optics (12 atoms, 384 k-points, 1 k-point for the optics, 26 empty bands, spin-polarised): 2.0 min on 16 vCPUs (Intel Xeon).", "Together these used 1.7 vCPU-hours."]}}